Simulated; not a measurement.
{"formula": "Sr2Ge2Se5", "space_group": "P2_1/c", "property": "point defect", "of": {"defect": "Sb on Se's site", "site": ["Se", "4e", 0.0996, 0.0887, 0.9406]}, "method": {"name": "r²SCAN+rVV10 supercell at one k-point, searched from several starting structures in PBEsol, corrected for its size, and set against HSE06's band edges", "program": "VASP 6.6.1, with our DFT code for the band edges and the permittivity, and pydefect 0.10.1 for the correction", "known_error": "Twenty-four acceptors' levels were 0.26 eV from measured ones on average, and mostly too deep; formation energies were 0.5 eV off for Schottky and Frenkel pairs, nearly all in halides, and a like calculation of neutral oxygen vacancies was 0.8 eV off."}, "notes": ["Charges from +1 to −1 were calculated, in a supercell of 72 atoms whose images lie 12.1 Å apart. There, at one mean-value k-point, away from Γ, VASP relaxed twelve defect structures with PBEsol, and then, with r²SCAN+rVV10, the best at each charge that the defect held. A relaxation stops, often at its first step in the second functional, once it is predicted to gain under 4 meV more in the first or 8 meV in the second, and that gain is counted. One that runs out of steps may have up to 50 meV left. The size correction (after Kumagai and Oba) uses a static permittivity of 11.5 to 15.6 by axis. Of three sites it is on the one that is lowest at a charge of −1, by 0.57 and 0.88 eV in PBEsol. Its other charges were started only there, and on another site its levels may differ. Of the five sites that Se has, only three were calculated.", "The remaining notes are on the crystal's structure and ground state.", "The gap in r²SCAN+rVV10 is typically 20 to 30% too narrow, by our tests."], "caution": "Some of these results are doubtful; see the notes after them.", "values": {"host_band_gap_eV": 2.15, "stable_charges": [1, 0, -1], "transition_levels": [{"charges": "+1/0", "above_valence_band_eV": 1.15, "below_conduction_band_eV": 1.0}, {"charges": "0/-1", "above_valence_band_eV": 1.2, "below_conduction_band_eV": 0.95}], "formation_energy_with_fermi_level_at_valence_band_top_eV": {"+1": 0.22, "0": 1.36, "-1": 2.56}, "formation_energy_with_fermi_level_in_mid_gap_eV": 1.29, "growth_for_these_energies": {"favours_the_defect": "most", "chemical_potentials_from_elements_at_0_K_eV": {"Sb": 0.0, "Se": -0.57}, "in_equilibrium_with": ["elemental Ge", "elemental Sb", "solid SrSe from the Materials Project"]}, "unpaired_electrons": {"+1": 0, "0": 1, "-1": 0}, "capture_of_a_carrier": {"charge_before": -1, "captures": "hole", "zero_phonon_line_eV": 1.2, "relaxation_energy_eV": 0.29, "mean_phonon_energy_meV": 20, "huang_rhys_factor": 14.6, "classical_barrier_to_nonradiative_capture_eV": 0.72, "emission_peak_if_radiative_eV": 0.91, "emission_width_at_300_K_eV": 0.29}}, "structure": {"cell": {"a": 8.451, "b": 12.29, "c": 12.094, "beta": 130.58}, "sites": [["Sr", "4e", 0.0142, 0.1625, 0.4685], ["Sr", "4e", 0.4597, 0.6971, 0.5211], ["Ge", "4e", 0.1589, 0.0507, 0.1638], ["Ge", "4e", 0.4861, 0.0195, 0.6879], ["Se", "4e", 0.0656, 0.2056, 0.2214], ["Se", "4e", 0.0996, 0.0887, 0.9406], ["Se", "4e", 0.253, 0.5575, 0.9575], ["Se", "4e", 0.3224, 0.5079, 0.286], ["Se", "4e", 0.4776, 0.7125, 0.7928]], "relaxed_in": "r²SCAN+rVV10", "starting_structure": "a calculated one from the Materials Project"}, "ground_state": {"method": "r²SCAN+rVV10", "program": "our DFT code", "energy_above_hull_meV_per_atom": 0, "magnetic_order": "none"}, "notes_on_the_results": {"notes": ["Aligned by the mean electrostatic potential, HSE06's valence-band top lies 0.30 eV below r²SCAN+rVV10's, and its conduction-band bottom 0.21 eV above r²SCAN+rVV10's, whose gap is 1.63 eV with the supercell's settings. Unless it is said below, a deep level stays put while those edges move, so its depth changes by that edge's shift.", "At a charge of −1, it has 2 Ge at 2.54 to 2.60 Å, where Se had 2 Ge at 2.39 to 2.45 Å, and lies 0.3 Å off the site. At a charge of 0, with one unpaired electron and 50% of the atoms' spin on one Sb, it has 2 Ge at 2.61 to 2.65 Å, where Se had 2 Ge at 2.39 to 2.45 Å, and lies 0.3 Å off the site. At a charge of +1, it has 1 Se at 2.62 Å and 2 Ge at 2.64 to 2.69 Å, where Se had 2 Ge at 2.39 to 2.45 Å, and one Se atom has moved 1.2 Å towards the defect's site.", "At a charge of −1 the defect can capture a hole from the valence-band top, which frees 1.20 eV. The atoms then move, by 6.0 amu^½ Å in mass-weighted distance, and give 0.29 eV to phonons, so the emission peaks at 0.91 eV. Of that relaxation, 0.11 eV is the correction for the cell's size, mostly for the ions' polarisation beyond it. The motion and its forces are only those within the cell. By the forces that set off that motion, the phonons' mean energy is 20 meV, and so the Huang–Rhys factor is 15. That makes the band 0.18 eV wide at half its height in the cold, and 0.29 eV at 300 K. The two states' parabolas cross 0.72 eV up, which is the classical barrier to capture without light. Any error in HSE06's gap passes into these energies. Stiff modes rule the phonons' mean energy, so the Huang–Rhys factor is a lower bound. In our tests in GaN, this method's emission peaks were 0.15 to 0.9 eV too low.", "The charge 0 is stable by only 0.03 eV, which is within this method's error, so it may not be stable at all. Only the nearest neighbours are listed, so longer bonds may be left out."]}, "run_times": {"this_property": ["Our DFT code, r²SCAN single point (36 atoms, 12 k-points): 48 s on 4 vCPUs (AMD EPYC).", "Our DFT code, r²SCAN single point (36 atoms, 54 k-points): 38 s on 16 vCPUs (AMD EPYC).", "Our DFT code, r²SCAN single point with band energies, 3 runs (36 atoms, 12 k-points): from 33 s (bands at 29 k-points) to 57 s (bands at 54 k-points) on 16 vCPUs (AMD EPYC), summing to 2.0 min.", "Our DFT code, HSE06 single point with band energies (36 atoms, 8 k-points, bands at 2 k-points): 6.0 min on 32 vCPUs (AMD EPYC).", "Our DFT code, r²SCAN single point with band energies (36 atoms, 24 k-points, bands at 4 k-points): 19 s on 16 vCPUs (AMD EPYC).", "Our DFT code, r²SCAN DFPT Γ-point phonons, permittivity and Born charges with their ground state (36 atoms, 24 k-points, further k-points of its own for the field's response): 7.3 min on 16 vCPUs (AMD EPYC).", "pydefect, finite-size charge corrections, 12 runs: 2 to 4 s each on 4 vCPUs (AMD EPYC), summing to 32 s.", "Its runs, timed or not, include those on the perfect crystal, and any on an element, but not those behind its hull of competing phases."]}}